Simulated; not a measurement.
{"formula": "CuMgF5", "space_group": "P2_1/c", "property": "electric field gradients and quadrupole couplings", "method": {"name": "r²SCAN", "program": "dft", "known_error": "In our tests on 74 crystals, none a known magnet or with a U, 83 quadrupole couplings lay typically 10% from the measured ones, but small ones can be far off, and in four salts with nearly degenerate d orbitals Fe's Mössbauer splittings were mostly 1.6 to 3 times too large."}, "notes": ["The gradients are for atoms at rest. Vzz is the tensor's principal value of largest size. A coupling is the size of eQVzz/h, for the isotope's tabulated quadrupole moment Q (Stone, IAEA, INDC(NDS)-0833, 2021). A site's number counts its element's sites in the structure's order.", "The gradients are those of the magnetic state, whose order, uneven filling of the orbitals or slight distortion can give a site a gradient or an asymmetry that the structure's symmetry forbids. Where it makes a site's atoms differ, the largest is given. An NQR line leaves out the hyperfine field of that order, which would split it.", "The remaining notes are on the crystal's structure and ground state.", "r²SCAN can choose the wrong magnetic order, or give one to a crystal that really has none."], "caution": "The crystal's structure or ground state is in some doubt; see the notes after the results.", "structure": {"cell": {"a": 4.993, "b": 9.486, "c": 7.134, "beta": 109.5}, "sites": [["Cu", "4e", 0.102, 0.2436, 0.3875], ["Mg", "4e", 0.4746, 0.0127, 0.7571], ["F", "4e", 0.1272, 0.5913, 0.2164], ["F", "4e", 0.138, 0.1871, 0.648], ["F", "4e", 0.2133, 0.6423, 0.653], ["F", "4e", 0.3527, 0.1057, -0.0057], ["F", "4e", 0.4105, 0.1172, 0.4259]], "relaxed_in": "r²SCAN", "starting_structure": "a calculated one from the Materials Project"}, "values": {"sites": {"Cu": {"Vzz_1e21_V_per_m2": 5.09, "asymmetry": 0.18, "Vzz_axis": "towards a neighbouring F", "isotope": "63Cu", "quadrupole_coupling_size_MHz": 27.1, "highest_NQR_line_MHz": 13.6}, "Mg": {"Vzz_1e21_V_per_m2": -2.05, "asymmetry": 0.64, "isotope": "25Mg", "quadrupole_coupling_size_MHz": 9.89, "highest_NQR_line_MHz": 2.78}, "F1": {"Vzz_1e21_V_per_m2": 15.9, "asymmetry": 0.13}, "F2": {"Vzz_1e21_V_per_m2": 16.4, "asymmetry": 0.54}, "F3": {"Vzz_1e21_V_per_m2": 16.4, "asymmetry": 0.01}, "F4": {"Vzz_1e21_V_per_m2": 12.2, "asymmetry": 0.64}, "F5": {"Vzz_1e21_V_per_m2": 12.5, "asymmetry": 0.48}}}, "ground_state": {"method": "r²SCAN", "program": "dft", "energy_above_hull_meV_per_atom": 61, "magnetic_order": "antiferromagnetic"}, "notes_on_the_results": {"notes": ["By Löwdin's projections, Cu's d orbitals hold 8.74 electrons, and dxy + dx²−y² − (dxz + dyz)/2 − dz² is +0.04, with z along the axis of Vzz. These counts move charge from anions to cations, so they compare only between sites with like neighbours, and to about 0.03 electron. A positive imbalance makes Vzz more positive, but uneven p orbitals, which aren't counted, often outweigh it.", "The remaining notes are on the crystal's structure and ground state.", "Without a U, the gap in r²SCAN of a compound with moments on an open d shell can be several times too narrow."]}, "run_times": {"this_property": ["r²SCAN single point with electric field gradients (28 atoms, 120 k-points, spin-polarised): 44 s on 16 vCPUs (AMD EPYC).", "r²SCAN single point (28 atoms, 120 k-points, spin-polarised): 1.7 min on 16 vCPUs (AMD EPYC).", "Together these used 39 vCPU-minutes."]}}